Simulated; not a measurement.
{"formula": "Tl2U3O8(TeO3)2", "space_group": "P-1", "property": "electric field gradients and quadrupole couplings", "method": {"name": "r²SCAN", "program": "dft", "known_error": "In our tests on 74 crystals, 83 quadrupole couplings of various elements lay typically 10% from the measured ones, and within 25% four times in five, though small ones can be far off."}, "notes": ["The gradients are for atoms at rest. Vzz is the tensor's principal value of largest size. A coupling is the size of eQVzz/h, for the isotope's tabulated quadrupole moment Q (Stone, IAEA, INDC(NDS)-0833, 2021). A site's number counts its element's sites in the structure's order. The gradients are calculated with harder PAW data than usual, which can change the gradients at elements other than U by about a tenth.", "Spin–orbit coupling is left out, which can move the gradients at and beside Tl, U and Te. In our tests it moved some heavy elements' by next to nothing, and Bi's in Bi₂Se₃ by over half.", "The remaining notes are on the crystal's structure and ground state.", "Where empty 5f levels set the gap, that in r²SCAN can be far narrower than a hybrid functional's, and we haven't tested it against measurement.", "With spin–orbit coupling a gap in r²SCAN is usually too narrow, so it needn't be nearer the real one than the gap without."], "caution": "Some of these results are doubtful; see the notes after them.", "values": {"sites": {"Tl": {"Vzz_1e21_V_per_m2": 3.36, "asymmetry": 0.87}, "U1": {"Vzz_1e21_V_per_m2": -91.2, "asymmetry": 0.48, "Vzz_axis": "at 90° to its shortest bond (to O)"}, "U2": {"Vzz_1e21_V_per_m2": 78.9, "asymmetry": 0.05, "Vzz_axis": "towards a neighbouring O"}, "Te": {"Vzz_1e21_V_per_m2": -49.5, "asymmetry": 0.24}, "O1": {"Vzz_1e21_V_per_m2": -1.54, "asymmetry": 0.59, "isotope": "17O", "quadrupole_coupling_size_MHz": 0.955, "highest_NQR_line_MHz": 0.27}, "O2": {"Vzz_1e21_V_per_m2": 9.84, "asymmetry": 0.32, "isotope": "17O", "quadrupole_coupling_size_MHz": 6.09, "highest_NQR_line_MHz": 1.79}, "O3": {"Vzz_1e21_V_per_m2": 10.1, "asymmetry": 0.23, "isotope": "17O", "quadrupole_coupling_size_MHz": 6.24, "highest_NQR_line_MHz": 1.85}, "O4": {"Vzz_1e21_V_per_m2": -3.53, "asymmetry": 0.06, "isotope": "17O", "quadrupole_coupling_size_MHz": 2.18, "highest_NQR_line_MHz": 0.655}, "O5": {"Vzz_1e21_V_per_m2": 10.7, "asymmetry": 0.27, "isotope": "17O", "quadrupole_coupling_size_MHz": 6.61, "highest_NQR_line_MHz": 1.96}, "O6": {"Vzz_1e21_V_per_m2": 1.36, "asymmetry": 0.76, "isotope": "17O", "quadrupole_coupling_size_MHz": 0.84, "highest_NQR_line_MHz": 0.231}, "O7": {"Vzz_1e21_V_per_m2": 0.88, "asymmetry": 0.82, "isotope": "17O", "quadrupole_coupling_size_MHz": 0.542, "highest_NQR_line_MHz": 0.148}}}, "structure": {"cell": {"a": 7.004, "b": 7.154, "c": 8.122, "alpha": 105.92, "beta": 101.57, "gamma": 99}, "sites": [["Tl", "2i", 0.2963, 0.6136, 0.1654], ["U", "1a", 0, 0, 0], ["U", "2i", 0.3978, 0.8296, 0.7634], ["Te", "2i", 0.1601, 0.318, 0.4843], ["O", "2i", 0.0398, 0.2183, 0.9255], ["O", "2i", 0.0361, 0.7951, 0.7338], ["O", "2i", 0.1961, 0.5854, 0.4877], ["O", "2i", 0.3191, 0.9888, 0.0261], ["O", "2i", 0.3605, 0.2567, 0.372], ["O", "2i", 0.3816, 0.0352, 0.6753], ["O", "2i", 0.3977, 0.6093, 0.8383]], "relaxed_in": "r²SCAN", "starting_structure": "a guess, made by putting other elements into another crystal's structure, and relaxing or resizing it with learned potentials"}, "ground_state": {"method": "r²SCAN", "program": "dft", "energy_above_hull_meV_per_atom": 0, "magnetic_order": "none"}, "notes_on_the_results": {"notes": ["Where the asymmetry is near 1, Vzz's sign and axis say little."]}, "run_times": {"this_property": ["r²SCAN single point with electric field gradients (21 atoms, 120 k-points, 800 eV cutoff): 3.2 min on 16 vCPUs (Intel Xeon)."]}}